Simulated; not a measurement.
{"series": "A molecule breaks one of a surface atom's bonds (the proton's relay: none; the surface: amorphous Si₃N₄ with 4.3 NH₂ and 4.3 NH per nm²; the site: 1; the bond: to *N (a back bond); the atom's end groups: F₃; the atom's bonds to the solid: 1; the earlier steps: 2 × HF)", "what_changes": "the etchant", "about": "These values are gathered from the members' own records, and the series may have further members that aren't given here. A pair of members is compared in the methods that have both. The methods disagree on it if two put it in opposite orders, each by more than any stated margin, and it's otherwise too close to tell if one is within that margin. Signs are counted likewise. A percentage is null where the mean size is within the margin. Agreement between methods doesn't show that they're right.", "quantities": [{"quantity": "the barrier from the lowest earlier minimum on the surface to the saddle, in eV", "methods_and_checks": ["Plane-wave PAW DFT on slabs in VASP 6.6.1, with no zero-point terms. A learned potential proposed the structures, r²SCAN+rVV10 converged them, and any other method is a single point on those. Where 17 saddles from the same search were set against experiments, mostly for small molecules on silicon and metals, r²SCAN+rVV10's energy from the gas was off by 0.38 eV on average (70% of their mean size), and too low in 16. Against seven measured activation energies of eliminations from silanes, halodisilanes and germanes in the gas, r²SCAN+rVV10 with zero-point terms was off by 0.18 eV on average (8%), and missed our mark on the changes between like reactions (0.28 eV off, or about 100% of their mean size). On those molecules ωB97M-V (7%) and CCSD(T) (5%) met our marks. The highest step of one atom's removal didn't predict the measured activation energies of eight whole etches of Si and SiO₂, and missed our mark. Three of those, all by halogens or their atoms, had a stage for which no path to a stable product was found, and the other five were off by 0.8 eV on average (about 80%). These checks, and any counts of repeated searches, are from calculations in our DFT code, another code. The quickest 26 of 28 steps that were searched afresh in both codes had the same sort of outcome, though in one a search found only a part of the path. Their r²SCAN+rVV10 barriers and other energies differed by a mean 0.018 eV (under 2%), and by at most 0.05 eV but for two reaction energies (0.13 and 0.28 eV), whose searches probably found different products. The other 2 weren't compared. RPBE has no dispersion term, so can put a state that dispersion binds, as it does a large adsorbed molecule, far too high. The methods' agreement is therefore also counted without it."], "members": [{"member": "HCl", "note": "Its own record lists a doubt. In its adsorbed complex a proton is shared or has passed to a base.", "r²SCAN+rVV10": 1.42, "HSE06-D3(BJ)": 1.48, "rev-vdW-DF2": 1.39, "RPBE": 1.41}, {"member": "HF", "note": "Its own record lists a doubt.", "r²SCAN+rVV10": 1.33, "HSE06-D3(BJ)": 1.42, "rev-vdW-DF2": 1.31, "RPBE": 1.4}, {"member": "H₂O", "note": "Its own record lists a doubt.", "r²SCAN+rVV10": 1.27, "HSE06-D3(BJ)": 1.37, "rev-vdW-DF2": 1.21, "RPBE": 1.26}], "agreement": {"margin": 0.03, "all methods but RPBE": {"on_each_member's_sign": {"agree": 3, "disagree": 0}, "on_each_pair's_order": {"agree": 3, "disagree": 0}}, "all methods": {"on_each_member's_sign": {"agree": 3, "disagree": 0}, "on_each_pair's_order": {"agree": 2, "disagree": 0, "too_close_to_tell": 1}}, "HSE06-D3(BJ) against r²SCAN+rVV10": {"on_each_member's_sign": {"agree": 3, "disagree": 0}, "on_each_pair's_order": {"agree": 3, "disagree": 0}, "mean_difference": 0.0833, "mean_absolute_difference_as_percent_of_the_mean_size": 6.2, "mean_absolute_difference_in_changes_between_members_as_percent_of_their_mean_size": 26.7}, "rev-vdW-DF2 against r²SCAN+rVV10": {"on_each_member's_sign": {"agree": 3, "disagree": 0}, "on_each_pair's_order": {"agree": 3, "disagree": 0}, "mean_difference": -0.0367, "mean_absolute_difference_as_percent_of_the_mean_size": 2.7, "mean_absolute_difference_in_changes_between_members_as_percent_of_their_mean_size": 26.7}, "RPBE against r²SCAN+rVV10": {"on_each_member's_sign": {"agree": 3, "disagree": 0}, "on_each_pair's_order": {"agree": 2, "disagree": 0, "too_close_to_tell": 1}, "mean_difference": 0.0167, "mean_absolute_difference_as_percent_of_the_mean_size": 2.2, "mean_absolute_difference_in_changes_between_members_as_percent_of_their_mean_size": 53.3}}}, {"quantity": "the largest rise on the whole way from the reactants to the products, any desorption included, in eV", "methods_and_checks": ["Plane-wave PAW DFT on slabs in VASP 6.6.1, with no zero-point terms. A learned potential proposed the structures, r²SCAN+rVV10 converged them, and any other method is a single point on those. Where 17 saddles from the same search were set against experiments, mostly for small molecules on silicon and metals, r²SCAN+rVV10's energy from the gas was off by 0.38 eV on average (70% of their mean size), and too low in 16. Against seven measured activation energies of eliminations from silanes, halodisilanes and germanes in the gas, r²SCAN+rVV10 with zero-point terms was off by 0.18 eV on average (8%), and missed our mark on the changes between like reactions (0.28 eV off, or about 100% of their mean size). On those molecules ωB97M-V (7%) and CCSD(T) (5%) met our marks. The highest step of one atom's removal didn't predict the measured activation energies of eight whole etches of Si and SiO₂, and missed our mark. Three of those, all by halogens or their atoms, had a stage for which no path to a stable product was found, and the other five were off by 0.8 eV on average (about 80%). These checks, and any counts of repeated searches, are from calculations in our DFT code, another code. The quickest 26 of 28 steps that were searched afresh in both codes had the same sort of outcome, though in one a search found only a part of the path. Their r²SCAN+rVV10 barriers and other energies differed by a mean 0.018 eV (under 2%), and by at most 0.05 eV but for two reaction energies (0.13 and 0.28 eV), whose searches probably found different products. The other 2 weren't compared. RPBE has no dispersion term, so can put a state that dispersion binds, as it does a large adsorbed molecule, far too high. The methods' agreement is therefore also counted without it."], "members": [{"member": "HCl", "note": "Its own record lists a doubt. In its adsorbed complex a proton is shared or has passed to a base.", "r²SCAN+rVV10": 1.51, "HSE06-D3(BJ)": 1.62, "rev-vdW-DF2": 1.41, "RPBE": 1.41}, {"member": "HF", "note": "Its own record lists a doubt.", "r²SCAN+rVV10": 1.33, "HSE06-D3(BJ)": 1.42, "rev-vdW-DF2": 1.31, "RPBE": 1.4}, {"member": "H₂O", "note": "Its own record lists a doubt.", "r²SCAN+rVV10": 1.27, "HSE06-D3(BJ)": 1.37, "rev-vdW-DF2": 1.21, "RPBE": 1.26}], "agreement": {"margin": 0.03, "all methods but RPBE": {"on_each_member's_sign": {"agree": 3, "disagree": 0}, "on_each_pair's_order": {"agree": 3, "disagree": 0}}, "all methods": {"on_each_member's_sign": {"agree": 3, "disagree": 0}, "on_each_pair's_order": {"agree": 2, "disagree": 0, "too_close_to_tell": 1}}, "HSE06-D3(BJ) against r²SCAN+rVV10": {"on_each_member's_sign": {"agree": 3, "disagree": 0}, "on_each_pair's_order": {"agree": 3, "disagree": 0}, "mean_difference": 0.1, "mean_absolute_difference_as_percent_of_the_mean_size": 7.3, "mean_absolute_difference_in_changes_between_members_as_percent_of_their_mean_size": 8.3}, "rev-vdW-DF2 against r²SCAN+rVV10": {"on_each_member's_sign": {"agree": 3, "disagree": 0}, "on_each_pair's_order": {"agree": 3, "disagree": 0}, "mean_difference": -0.06, "mean_absolute_difference_as_percent_of_the_mean_size": 4.4, "mean_absolute_difference_in_changes_between_members_as_percent_of_their_mean_size": 33.3}, "RPBE against r²SCAN+rVV10": {"on_each_member's_sign": {"agree": 3, "disagree": 0}, "on_each_pair's_order": {"agree": 2, "disagree": 0, "too_close_to_tell": 1}, "mean_difference": -0.0133, "mean_absolute_difference_as_percent_of_the_mean_size": 4.4, "mean_absolute_difference_in_changes_between_members_as_percent_of_their_mean_size": 70.8}}}, {"quantity": "the saddle's energy from the gas, in eV", "methods_and_checks": ["Plane-wave PAW DFT on slabs in VASP 6.6.1, with no zero-point terms. A learned potential proposed the structures, r²SCAN+rVV10 converged them, and any other method is a single point on those. Where 17 saddles from the same search were set against experiments, mostly for small molecules on silicon and metals, r²SCAN+rVV10's energy from the gas was off by 0.38 eV on average (70% of their mean size), and too low in 16. Against seven measured activation energies of eliminations from silanes, halodisilanes and germanes in the gas, r²SCAN+rVV10 with zero-point terms was off by 0.18 eV on average (8%), and missed our mark on the changes between like reactions (0.28 eV off, or about 100% of their mean size). On those molecules ωB97M-V (7%) and CCSD(T) (5%) met our marks. The highest step of one atom's removal didn't predict the measured activation energies of eight whole etches of Si and SiO₂, and missed our mark. Three of those, all by halogens or their atoms, had a stage for which no path to a stable product was found, and the other five were off by 0.8 eV on average (about 80%). These checks, and any counts of repeated searches, are from calculations in our DFT code, another code. The quickest 26 of 28 steps that were searched afresh in both codes had the same sort of outcome, though in one a search found only a part of the path. Their r²SCAN+rVV10 barriers and other energies differed by a mean 0.018 eV (under 2%), and by at most 0.05 eV but for two reaction energies (0.13 and 0.28 eV), whose searches probably found different products. The other 2 weren't compared. RPBE has no dispersion term, so can put a state that dispersion binds, as it does a large adsorbed molecule, far too high. The methods' agreement is therefore also counted without it."], "members": [{"member": "HCl", "note": "Its own record lists a doubt. In its adsorbed complex a proton is shared or has passed to a base.", "r²SCAN+rVV10": 0.33, "HSE06-D3(BJ)": 0.38, "rev-vdW-DF2": 0.36, "RPBE": 0.87}, {"member": "HF", "note": "Its own record lists a doubt.", "r²SCAN+rVV10": 0.48, "HSE06-D3(BJ)": 0.65, "rev-vdW-DF2": 0.5, "RPBE": 0.92}, {"member": "H₂O", "note": "Its own record lists a doubt.", "r²SCAN+rVV10": 0.61, "HSE06-D3(BJ)": 0.75, "rev-vdW-DF2": 0.62, "RPBE": 1.09}], "agreement": {"margin": 0.03, "all methods but RPBE": {"on_each_member's_sign": {"agree": 3, "disagree": 0}, "on_each_pair's_order": {"agree": 3, "disagree": 0}}, "all methods": {"on_each_member's_sign": {"agree": 3, "disagree": 0}, "on_each_pair's_order": {"agree": 3, "disagree": 0}}, "HSE06-D3(BJ) against r²SCAN+rVV10": {"on_each_member's_sign": {"agree": 3, "disagree": 0}, "on_each_pair's_order": {"agree": 3, "disagree": 0}, "mean_difference": 0.12, "mean_absolute_difference_as_percent_of_the_mean_size": 25.4, "mean_absolute_difference_in_changes_between_members_as_percent_of_their_mean_size": 42.9}, "rev-vdW-DF2 against r²SCAN+rVV10": {"on_each_member's_sign": {"agree": 3, "disagree": 0}, "on_each_pair's_order": {"agree": 3, "disagree": 0}, "mean_difference": 0.02, "mean_absolute_difference_as_percent_of_the_mean_size": 4.2, "mean_absolute_difference_in_changes_between_members_as_percent_of_their_mean_size": 7.1}, "RPBE against r²SCAN+rVV10": {"on_each_member's_sign": {"agree": 3, "disagree": 0}, "on_each_pair's_order": {"agree": 3, "disagree": 0}, "mean_difference": 0.487, "mean_absolute_difference_as_percent_of_the_mean_size": 102.8, "mean_absolute_difference_in_changes_between_members_as_percent_of_their_mean_size": 35.7}}}, {"quantity": "the adsorption energy, in eV", "methods_and_checks": ["Plane-wave PAW DFT on slabs in VASP 6.6.1, with no zero-point terms. A learned potential proposed the structures, r²SCAN+rVV10 converged them, and any other method is a single point on those. Where 17 saddles from the same search were set against experiments, mostly for small molecules on silicon and metals, r²SCAN+rVV10's energy from the gas was off by 0.38 eV on average (70% of their mean size), and too low in 16. Against seven measured activation energies of eliminations from silanes, halodisilanes and germanes in the gas, r²SCAN+rVV10 with zero-point terms was off by 0.18 eV on average (8%), and missed our mark on the changes between like reactions (0.28 eV off, or about 100% of their mean size). On those molecules ωB97M-V (7%) and CCSD(T) (5%) met our marks. The highest step of one atom's removal didn't predict the measured activation energies of eight whole etches of Si and SiO₂, and missed our mark. Three of those, all by halogens or their atoms, had a stage for which no path to a stable product was found, and the other five were off by 0.8 eV on average (about 80%). These checks, and any counts of repeated searches, are from calculations in our DFT code, another code. The quickest 26 of 28 steps that were searched afresh in both codes had the same sort of outcome, though in one a search found only a part of the path. Their r²SCAN+rVV10 barriers and other energies differed by a mean 0.018 eV (under 2%), and by at most 0.05 eV but for two reaction energies (0.13 and 0.28 eV), whose searches probably found different products. The other 2 weren't compared. RPBE has no dispersion term, so can put a state that dispersion binds, as it does a large adsorbed molecule, far too high. The methods' agreement is therefore also counted without it."], "members": [{"member": "HCl", "note": "Its own record lists a doubt. In its adsorbed complex a proton is shared or has passed to a base.", "r²SCAN+rVV10": -1.09, "HSE06-D3(BJ)": -1.1, "rev-vdW-DF2": -1.02, "RPBE": -0.53}, {"member": "HF", "note": "Its own record lists a doubt.", "r²SCAN+rVV10": -0.85, "HSE06-D3(BJ)": -0.76, "rev-vdW-DF2": -0.8, "RPBE": -0.48}, {"member": "H₂O", "note": "Its own record lists a doubt.", "r²SCAN+rVV10": -0.66, "HSE06-D3(BJ)": -0.62, "rev-vdW-DF2": -0.59, "RPBE": -0.17}], "agreement": {"margin": 0.03, "all methods but RPBE": {"on_each_member's_sign": {"agree": 3, "disagree": 0}, "on_each_pair's_order": {"agree": 3, "disagree": 0}}, "all methods": {"on_each_member's_sign": {"agree": 3, "disagree": 0}, "on_each_pair's_order": {"agree": 3, "disagree": 0}}, "HSE06-D3(BJ) against r²SCAN+rVV10": {"on_each_member's_sign": {"agree": 3, "disagree": 0}, "on_each_pair's_order": {"agree": 3, "disagree": 0}, "mean_difference": 0.04, "mean_absolute_difference_as_percent_of_the_mean_size": 5.4, "mean_absolute_difference_in_changes_between_members_as_percent_of_their_mean_size": 23.3}, "rev-vdW-DF2 against r²SCAN+rVV10": {"on_each_member's_sign": {"agree": 3, "disagree": 0}, "on_each_pair's_order": {"agree": 3, "disagree": 0}, "mean_difference": 0.0633, "mean_absolute_difference_as_percent_of_the_mean_size": 7.3, "mean_absolute_difference_in_changes_between_members_as_percent_of_their_mean_size": 4.7}, "RPBE against r²SCAN+rVV10": {"on_each_member's_sign": {"agree": 3, "disagree": 0}, "on_each_pair's_order": {"agree": 3, "disagree": 0}, "mean_difference": 0.473, "mean_absolute_difference_as_percent_of_the_mean_size": 54.6, "mean_absolute_difference_in_changes_between_members_as_percent_of_their_mean_size": 44.2}}}, {"quantity": "the reaction energy, in eV", "methods_and_checks": ["Plane-wave PAW DFT on slabs in VASP 6.6.1, with no zero-point terms. A learned potential proposed the structures, r²SCAN+rVV10 converged them, and any other method is a single point on those. Where 17 saddles from the same search were set against experiments, mostly for small molecules on silicon and metals, r²SCAN+rVV10's energy from the gas was off by 0.38 eV on average (70% of their mean size), and too low in 16. Against seven measured activation energies of eliminations from silanes, halodisilanes and germanes in the gas, r²SCAN+rVV10 with zero-point terms was off by 0.18 eV on average (8%), and missed our mark on the changes between like reactions (0.28 eV off, or about 100% of their mean size). On those molecules ωB97M-V (7%) and CCSD(T) (5%) met our marks. The highest step of one atom's removal didn't predict the measured activation energies of eight whole etches of Si and SiO₂, and missed our mark. Three of those, all by halogens or their atoms, had a stage for which no path to a stable product was found, and the other five were off by 0.8 eV on average (about 80%). These checks, and any counts of repeated searches, are from calculations in our DFT code, another code. The quickest 26 of 28 steps that were searched afresh in both codes had the same sort of outcome, though in one a search found only a part of the path. Their r²SCAN+rVV10 barriers and other energies differed by a mean 0.018 eV (under 2%), and by at most 0.05 eV but for two reaction energies (0.13 and 0.28 eV), whose searches probably found different products. The other 2 weren't compared. RPBE has no dispersion term, so can put a state that dispersion binds, as it does a large adsorbed molecule, far too high. The methods' agreement is therefore also counted without it."], "members": [{"member": "HCl", "note": "Its own record lists a doubt. In its adsorbed complex a proton is shared or has passed to a base.", "r²SCAN+rVV10": 0.41, "HSE06-D3(BJ)": 0.51, "rev-vdW-DF2": 0.38, "RPBE": -0.04}, {"member": "HF", "note": "Its own record lists a doubt.", "r²SCAN+rVV10": -0.14, "HSE06-D3(BJ)": 0.03, "rev-vdW-DF2": -0.11, "RPBE": -0.52}, {"member": "H₂O", "note": "Its own record lists a doubt. It's to the lowest product found. The path's own is +0.25 eV in r²SCAN+rVV10.", "r²SCAN+rVV10": 0.21, "HSE06-D3(BJ)": 0.34, "rev-vdW-DF2": 0.21, "RPBE": -0.16}], "agreement": {"margin": 0.03, "all methods but RPBE": {"on_each_member's_sign": {"agree": 2, "disagree": 0, "too_close_to_tell": 1}, "on_each_pair's_order": {"agree": 3, "disagree": 0}}, "all methods": {"on_each_member's_sign": {"agree": 0, "disagree": 2, "too_close_to_tell": 1}, "on_each_pair's_order": {"agree": 3, "disagree": 0}}, "HSE06-D3(BJ) against r²SCAN+rVV10": {"on_each_member's_sign": {"agree": 2, "disagree": 0, "too_close_to_tell": 1}, "on_each_pair's_order": {"agree": 3, "disagree": 0}, "mean_difference": 0.133, "mean_absolute_difference_as_percent_of_the_mean_size": 52.6, "mean_absolute_difference_in_changes_between_members_as_percent_of_their_mean_size": 12.7}, "rev-vdW-DF2 against r²SCAN+rVV10": {"on_each_member's_sign": {"agree": 3, "disagree": 0}, "on_each_pair's_order": {"agree": 3, "disagree": 0}, "mean_difference": 0.0, "mean_absolute_difference_as_percent_of_the_mean_size": 7.9, "mean_absolute_difference_in_changes_between_members_as_percent_of_their_mean_size": 10.9}, "RPBE against r²SCAN+rVV10": {"on_each_member's_sign": {"agree": 1, "disagree": 2}, "on_each_pair's_order": {"agree": 3, "disagree": 0}, "mean_difference": -0.4, "mean_absolute_difference_as_percent_of_the_mean_size": 157.9, "mean_absolute_difference_in_changes_between_members_as_percent_of_their_mean_size": 14.5}}}]}